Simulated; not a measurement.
{"formula": "Mg5Ag2Ga", "space_group": "Pbam", "property": "Bader charges", "method": {"name": "r²SCAN, with Bader's analysis of the density", "program": "our DFT code", "known_error": "In our tests on over 100 crystals, our DFT code's and VASP's mean charges of an element differed by 0.01 e in the median, and by about 0.3 e at most, in perchlorates, where our DFT code's match a calculation with all the electrons."}, "notes": ["Sites are numbered by element in the order of the structure's list, and are given only where an element's atoms differ by 0.05 e or more.", "A Bader charge is not an oxidation state: in a salt it's usually smaller, and in an alloy it also counts how the atoms share the space.", "Our own script averages the atoms' charges, and gives any maximum of the density on a bond between two like atoms of a non-metal or metalloid to those atoms.", "Electrons between the atoms, as in an electride, count as an atom's unless the density has a maximum there."], "structure": {"cell": {"a": 5.919, "b": 11.357, "c": 4.548}, "sites": [["Mg", "2a", 0, 0, 0], ["Mg", "4g", 0.121, 0.2648, 0], ["Mg", "4h", 0.1638, 0.6113, 0.5], ["Ag", "4h", 0.141, 0.866, 0.5], ["Ga", "2c", 0, 0.5, 0]], "relaxed_in": "r²SCAN", "starting_structure": "a calculated one from the Alexandria database"}, "values": {"mean_charges_e": {"Mg": 1.47, "Ag": -2.46, "Ga": -2.42}, "charges_of_unlike_sites_e": {"Mg1": 1.49, "Mg2": 1.42, "Mg3": 1.5}, "mean_basin_volumes_Å3": {"Mg": 7.3, "Ag": 39.4, "Ga": 37.7}}, "ground_state": {"method": "r²SCAN", "program": "our DFT code", "energy_above_hull_meV_per_atom": 29, "magnetic_order": "none"}, "run_times": {"this_property": ["Our DFT code, r²SCAN single point with Bader charges (16 atoms, 288 k-points): 17 s on 16 vCPUs (AMD EPYC)."]}}